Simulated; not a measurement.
{"formula": "Sc5InGa6", "space_group": "Immm", "property": "magnetic ground state among collinear orders", "method": {"name": "r²SCAN", "program": "dft", "known_error": "On metals with no moment on V to Ni or in an f shell in our tests, it told rightly whether a magnet has a net moment or is an antiferromagnet in 4 of 7, gave moments to 7 of 18 that have no magnetic order, and made weak magnets' moments several times too large. Its competing phases and elements may have used any of our builds. Put on one zero, their energies agreed within 0.13 meV per atom in nine of ten, but about one magnetic run in fifty ended in another state."}, "notes": ["The moments are spins alone, and a site's is that within a sphere whose radius is about 0.4 of its atom's shortest bond.", "A label such as Sc1 counts that element's sites, in the structure's order."], "caution": "Some of these results are doubtful; see the notes after them.", "structure": {"cell": {"a": 4.293, "b": 8.099, "c": 13.037}, "sites": [["Sc", "2a", 0, 0, 0], ["Sc", "4i", 0, 0, 0.3485], ["Sc", "4j", 0.5, 0, 0.1689], ["In", "2d", 0.5, 0, 0.5], ["Ga", "4h", 0, 0.2629, 0.5], ["Ga", "8l", 0, 0.2426, 0.1757]], "relaxed_in": "r²SCAN", "starting_structure": "a calculated one from the Alexandria database"}, "values": {"magnetic_order": "antiferromagnetic", "kind_of_order_is_decided_in_this_method": false, "net_moment_μB_per_formula_unit": 0.0, "site_moments_μB": {"Sc1": [0.27, -0.27], "Sc2": [0.05, -0.05], "Sc3": [0.15, -0.15]}, "list_of_orders": [{"order": "the ground state's order (spins opposed in none of the Sc1–Sc1 pairs at 4.29 Å and half of the Sc3–Sc3 pairs at 5.05 Å)", "energy_meV_per_magnetic_atom": -2.9}, {"order": "spins opposed in none of the Sc1–Sc1 pairs at 4.29 Å and all of the Sc3–Sc3 pairs at 5.05 Å", "energy_meV_per_magnetic_atom": -1.1}, {"order": "parallel spins (0.3 μB on only 1/3 of the Sc)", "energy_meV_per_magnetic_atom": 0}]}, "ground_state": {"method": "r²SCAN", "program": "dft", "energy_above_hull_meV_per_atom": 110}, "notes_on_the_results": {"notes": ["By their coarse meshes of k-points, the list's energies can be several meV off.", "The magnetic order is undecided, since the lowest states are too close to rank with confidence. One of them has a net moment of 0.7 μB per formula unit, and the values are for another. Spins are parallel out to 4.40 Å, and opposed in half of the Sc3–Sc3 pairs at 5.05 Å and in half of the Sc1–Sc3 pairs at 5.92 Å. The spins form (011) layers 1.2 to 4.6 Å apart, three up and three down. DFT often gives a metal weak moments that the real one lacks, so this one's may not be real.", "This is the lowest state found from five collinear starts. The list's distances and energies, per magnetic atom, are from rougher runs with fewer k-points, on the structure relaxed from parallel spins. With the full k-points, and relaxed only where that promised a gain, this state lies 2.7 meV per magnetic atom below parallel spins. Relaxing this order promised next to no gain, so its structure is the one to which the parallel start relaxed. The list leaves out further states, from +7.6 up. The atoms that count as magnetic here are 3/5 of the Sc."]}}